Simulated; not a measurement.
{"formula": "Ni5GaSi", "space_group": "P4/mmm", "property": "optical response and colour of a metal", "method": {"name": "r²SCAN", "program": "dft", "known_error": "In our tests on 21 metals, its reflectance near 633 nm missed the measured one by 4 percentage points in the median, but by 19 to 28 in copper, TiN and AuAl₂, and in an earlier test by 38 in VN."}, "notes": ["The spectrum is that of independent particles, without local fields or spin–orbit coupling. The free electrons' damping isn't calculated, but taken as 0.1 eV. The transitions between bands are smeared by 0.1 eV, and their lifetimes, which would smooth peaks and dips, are left out.", "A reflectance is a flat surface's at normal incidence, and the colour is that of its mirror reflection in daylight. They and ε are means over polarisations. The film is free-standing and has that mean ε, and the sunlight is AM1.5G. The sphere is far smaller than the wavelength, and a value for a range is a mean over photon energy.", "These are the figures of the magnetic order that is given, and can change much with that order. The plasma energy and colour can be far off if the moments are false.", "The lowest plasmon is taken as the first energy at which ε₁ rises through zero with an ε₂ under 2, or under 5 if that zero is sharp. The strongest peak of energy loss can lie far higher. Over 8 eV ε₁ often grazes zero, so the plasmon can be many eV wide, and another zero could have counted. Its energy hasn't been tested against measurement."], "caution": "The crystal's structure or ground state is in some doubt; see the notes after the results.", "values": {"unscreened_plasma_energy_of_free_electrons_eV": 4.07, "least_unscreened_plasma_energy_over_polarisations_eV": 3.76, "polarisation_of_plasmon_and_onset": "along c", "lowest_plasmon_eV": 17.28, "interband_onset_eV": null, "reflectance_percent": {"450 nm": 53, "550 nm": 62, "633 nm": 68, "650 nm": 69}, "permittivity_at_633_nm": {"ε1": -12, "ε2": 18}, "interband_ε2": {"0.5 eV": 52, "0.75 eV": 44, "1 eV": 63, "1.25 eV": 49, "1.5 eV": 38, "2 eV": 17, "3 eV": 8.9, "5 eV": 6.4}, "plasmonic_quality_−ε1/ε2_at_633_nm": 0.68, "colour_CIELAB": {"L*": 83, "a*": 0, "b*": 9, "C*": 9}, "sunlight_absorbed_by_an_opaque_piece_percent": 35, "daylight_through_a_10_nm_film_percent": 27, "width_of_hyperbolic_range_eV": 0.0, "absorption_of_a_small_sphere_in_water_um2_per_um3": {"400 to 700 nm": 21, "700 to 1350 nm": 3.3}, "mean_interband_ε2_from_800_to_2500_nm": 49}, "structure": {"cell": {"a": 3.627, "c": 6.127}, "sites": [["Ni", "1a", 0, 0, 0], ["Ni", "4i", 0, 0.5, 0.28], ["Ga", "1c", 0.5, 0.5, 0], ["Si", "1b", 0, 0, 0.5]], "relaxed_in": "r²SCAN", "starting_structure": "a calculated one from the Alexandria database"}, "ground_state": {"method": "r²SCAN", "program": "dft", "energy_above_hull_meV_per_atom": 72, "magnetic_order": "ferromagnetic", "kind_of_order_is_decided_in_this_method": false}, "notes_on_the_results": {"notes": ["The free electrons' plasma energy is 4.07 eV (3.8 across c and 4.6 along c). The plasmon is given for light polarised along c, where the crystal conducts best. That polarisation's ε₁ first rises through zero at 0.66 eV, but with an ε₂ of 34 that is too damped to count as a plasmon. The lowest zero that is sharp, or has little loss, is the plasmon at 17.28 eV.", "Up to 8 eV, the mean ε₂ of the transitions between bands has local peaks of 64 at 1.0 eV and 7.8 at 5.9 eV. For light polarised along c, the ε₂ of the transitions between bands is already over 1 at 0.3 eV, the lowest energy that is looked at, so no onset is given. A clear window, in which it stays under 1 just above the plasmon, is looked for only where the plasmon lies under 5 eV.", "At 633 nm, depending on the polarisation, it reflects 69% across c and 65% along c, a contrast of 4 points.", "The absorption of a small sphere of it in water has no strong, clear peak between 0.5 and 5 eV, but rises to 64 μm² per μm³ by 5 eV. The sphere's plasmon needs ε₁ near −3.5 and a small ε₂.", "From 4.76 eV to 5.56 eV, ε₁ is negative for one polarisation and positive for another, and that is the widest of several such stretches. But to count as hyperbolic it has to be larger in size than ε₂ in both, and no such range is 0.05 eV wide. Within that stretch it comes nearest at 5.32 eV, where ε is −1.1 + 6.5i across c and 1.6 + 5.7i along c.", "The remaining notes are on the crystal's structure and ground state.", "The magnetic order is undecided, since the lowest states are too close to rank with confidence. DFT often gives a metal weak moments that the real one lacks, so this one's may not be real."]}, "run_times": {"this_property": ["r²SCAN single point with independent-particle optics (7 atoms, 1,152 k-points, 107 bands, k·p interpolation between the k-points, spin-polarised): 5.0 min on 4 vCPUs (Intel Xeon)."]}}